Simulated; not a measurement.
{"title": "Dissociative adsorption, on bare Ir(111): MoO₂Cl₂ dissociates at its bond to Cl", "sort": "dissociative adsorption", "process": "Steps of this sort occur in chemical vapour and atomic layer deposition. These molecules and this surface are one of many combinations that were calculated for comparison, and need not be a working process.", "equation": "MoO₂Cl₂ → MoO₂Cl* + Cl*", "notation": "A star marks what is bound to the surface.", "surface": "bare Ir(111)", "molecules": ["MoO₂Cl₂, dichlorodioxomolybdenum"], "series": [{"series": "on several surfaces: MoO₂Cl₂ dissociates at its bond to Cl", "what_changes": "the surface", "here": "bare Ir(111)"}, {"series": "on bare Ir(111): a precursor of Mo dissociates at its bond to Cl", "what_changes": "the rest of the precursor", "here": "MoO₂Cl₂"}, {"series": "on bare Ir(111): MoO₂Cl₂ dissociates at its bond to L", "what_changes": "which ligand L reacts", "here": "Cl"}, {"series": "on bare Ir(111): MoO₂Cl₂ loses one Cl after another, the first as it arrives from the gas", "what_changes": "the number of ligands already lost", "here": 0}], "method": {"slab": "The slab was cut from the bulk crystal, with 4 atomic layers. The lowest 2 are held at the bulk's places. The cell has r²SCAN+rVV10's own lattice constants. For this record DFT relaxed all but the 32 held atoms of the slab's 64 (Ir₆₄), in a periodic cell of 10.84 by 10.84 Å at 120° (1.02 nm²) that is 27.5 Å high.", "dft": "Plane-wave PAW DFT in our DFT code, with a cutoff of 570 eV (around which the plane waves fade out), a 3×3 mesh of k-points shifted from Γ by 0.5 and 0.5 of a step, Gaussian smearing of 0.2 eV and a dipole correction. Each gas is one molecule in a box, at the same cutoff. Structures were converged on r²SCAN+rVV10's own forces, to 0.03 eV/Å unless a doubt says otherwise, by our optimiser, in which a learned potential only chooses the next point. Each energy is then a single point with a search for lower electronic states, magnetic ones included. The values in rev-vdW-DF2 and RPBE are such single points on r²SCAN+rVV10's structures, and not those methods' own minima or saddles. RPBE has no dispersion term, so can put a state that dispersion binds, as it does a large adsorbed molecule, far too high.", "search": "Paths were searched with the potential PET-MAD (PET-MAD-S 1.6, learned from r²SCAN without spin), with D3(BJ) added. From 6 choices of reacting atoms it relaxed 224 poses with the bonds half made, tried to climb from 37 of them to saddles, and drove the bonds from 20 other starts, and found 38 paths, repeats included. The choices were of these sorts: over one Ir atom; with the molecule's Mo brought to an Ir atom bonded to nine Ir, and its Cl to an Ir atom bonded to nine Ir; with only the ligand brought to an Ir atom bonded to nine Ir. A second learned potential made 192 further searches for saddles and relaxed 200 poses of the adsorbed gas. The path that is given began as the second potential's proposal. 11 of the lowest paths were then tried in DFT. The record gives one that runs downhill from the gas if there is one, and otherwise the lowest, preferring those without side reactions. Each saddle has a negative curvature in DFT, and was followed down on both sides. A lower path, or another reaction altogether, may exist. Any barrier between the gas and the path's start wasn't searched for in DFT.", "zero_point_terms": "They are harmonic, from the vibrations of 6 atoms at and around the reacting bonds, with all the others held. Each is for r²SCAN+rVV10's own states, and needn't suit a method whose value is between others.", "warnings": "The optimiser's points go through the program's interface for dynamics, which can warn of a trajectory's energy whenever the search jumps to an unrelated structure. A real change of electronic state at a given structure shows against its single point, and is then listed as a doubt."}, "known_errors": ["This sort of step missed our check against measurements. Against 10 barriers from the gas to the dissociation of H₂, CH₄ and NH₃ on elemental metals, derived from experiments, r²SCAN+rVV10 was off by 0.34 eV on average (55% of their mean size), and too low in 9. Of 24 differences over 0.3 eV between those cases, r²SCAN+rVV10 had the right sign in 24, and was off by 0.26 eV (35%) on average. Most of the references are for a rigid face, where ours relaxes. That of H₂ on Ru is on the way in from the gas, where ours is a later saddle. No precursor was checked.", "In 97 random steps of this kind, searched with one potential, a second search with twice the tries found a path more than 0.1 eV lower, or one with no barrier, in 16, where barriers averaged 0.9 eV. Three slower ones hadn't ended, and neither search can find a mechanism that wasn't among its routes.", "On our structures, mostly of non-metals, VASP's single points repeated 133 of r²SCAN+rVV10's barriers to 0.008 eV on average (1% of their mean size), and 159 reaction energies to 0.012 eV (1%). A finer k-mesh moved such values by under 0.01 eV on average (under 1%), and by 0.17 eV at most.", "Energies are electronic ones, extrapolated to no smearing, with no zero-point, thermal or entropy terms and no spin–orbit coupling. They hold for this slab and coverage, and the slab's size wasn't varied for this case."], "doubts": ["Some of these results are doubtful; see the notes after them."], "reacting_bonds": {"site_and_mechanism": "with only the ligand brought to an Ir atom bonded to nine Ir", "bonds_to_break": ["Mo65–Cl68"], "pairs_that_the_search_drew_together": ["Cl68–Ir52"]}, "outcome": "One saddle was found on the path.", "values": [{"quantity": "barrier, for a later part of the step", "definition": "The energy of the saddle less that of the path's start.", "eV": {"r²SCAN+rVV10": 0.04, "rev-vdW-DF2": 0.04, "RPBE": 0.01}, "agreement": "The slab's 2 methods with dispersion span 0.00 eV.", "zero_point_term_to_add_eV": {"r²SCAN+rVV10": -0.01}}, {"quantity": "saddle's energy from the gas, for a later part of the step", "definition": "The energy of the saddle less that of the reactants apart. It's negative where the saddle lies below the gas's level.", "eV": {"r²SCAN+rVV10": -2.44, "rev-vdW-DF2": -1.86, "RPBE": -0.25}, "agreement": "The slab's 2 methods with dispersion agree on the sign, and span 0.58 eV, or 24% of r²SCAN+rVV10's value. RPBE, without dispersion, has the same sign as r²SCAN+rVV10.", "zero_point_term_to_add_eV": {"r²SCAN+rVV10": 0.0}}, {"quantity": "reverse barrier, for a part of the step", "definition": "The energy of the saddle less that of the path's end.", "eV": {"r²SCAN+rVV10": 0.21, "rev-vdW-DF2": 0.16, "RPBE": 0.09}, "agreement": "The slab's 2 methods with dispersion span 0.05 eV, or 24% of r²SCAN+rVV10's value.", "zero_point_term_to_add_eV": {"r²SCAN+rVV10": 0.0}}, {"quantity": "reaction energy", "definition": "The energy of the path's end less that of the reactants apart. It's negative where the step releases energy. The product is the minimum in which this path ends, and may not be the lowest.", "eV": {"r²SCAN+rVV10": -2.65, "rev-vdW-DF2": -2.02, "RPBE": -0.34}, "agreement": "The slab's 2 methods with dispersion agree on the sign, and span 0.63 eV, or 24% of r²SCAN+rVV10's value. RPBE, without dispersion, has the same sign as r²SCAN+rVV10.", "zero_point_term_to_add_eV": {"r²SCAN+rVV10": 0.01}}, {"quantity": "reaction energy to the lowest product found", "definition": "The same equation's energy, to the lowest product of a separate search over sites and conformers, which a learned potential proposed and DFT relaxed. No path to that product was calculated. This case's series take this value. Its route or site, before it relaxed: over one Ir atom. In it Mo65 is bonded to O67, O66, Cl69, Ir51, Ir56 and Ir55; Cl68 is bonded to Ir49, Ir52 and Ir53.", "eV": {"r²SCAN+rVV10": -2.7, "rev-vdW-DF2": -2.07, "RPBE": -0.38}, "agreement": "The slab's 2 methods with dispersion agree on the sign, and span 0.63 eV, or 23% of r²SCAN+rVV10's value. RPBE, without dispersion, has the same sign as r²SCAN+rVV10."}], "rate_constants": {"about": "log₁₀ of rates in s⁻¹ over one saddle at one site, by harmonic transition-state theory. Each takes its method's energies, and r²SCAN+rVV10's quantum vibrations of the atoms that the zero-point terms cover, with those under 50 cm⁻¹ raised to that. The spread is that of the methods with dispersion. It isn't the whole error, since tunnelling, other paths, anharmonic motion and the other atoms' entropy are left out. None is given where a barrier is too low for the theory, or from a molecule that the method binds by under 3kT. They haven't been checked against measurements, and aren't rates of growth or etching.", "tables": [{"of": "Backwards from the path's end over the saddle. That saddle is only a later part's, and an earlier one may lie higher.", "rates": [{"celsius": 100, "log10_per_second": {"r²SCAN+rVV10": 9.8, "rev-vdW-DF2": 10.4, "RPBE": 11.4}, "spread_in_decades": 0.6}, {"celsius": 200, "log10_per_second": {"r²SCAN+rVV10": 10.4, "rev-vdW-DF2": 10.9, "RPBE": 11.7}, "spread_in_decades": 0.5}, {"celsius": 300, "log10_per_second": {"r²SCAN+rVV10": 10.8, "rev-vdW-DF2": 11.2, "RPBE": 11.8}, "spread_in_decades": 0.4}, {"celsius": 400, "log10_per_second": {"r²SCAN+rVV10": 11.0, "rev-vdW-DF2": 11.4, "RPBE": 11.9}, "spread_in_decades": 0.4}]}]}, "notes": ["In the potential, 5 of the 38 paths that were found reached the product with no saddle."], "states": {"about": "All of these are r²SCAN+rVV10's, unless a key names another method. An atom's number is its place in the cell, and a bonded neighbour is any atom within about 1.3 times the sum of the covalent radii, which at a saddle can be a mere contact. Energies count from the surface before the step, with any arriving gas far away. An imaginary wavenumber is from DFT's curvature along a direction that the optimiser's model gave, so its size is a lower limit. Where a molecule has no bound empty level, its LUMO is a state of its box. A d band's centre is taken from 10 eV below the Fermi level to 5 eV above. The dipole is the whole cell's, and is positive where its positive end is on top.", "in_order": [{"state": "the surface before the step", "is": "a minimum", "bonded_neighbours_Å": {"Ir52": "9 Ir at 2.68 to 2.71"}, "bader_charges_e": {"Ir52": -0.07}, "work_function_eV": 5.63, "d_band_centres_from_the_fermi_level_eV": {"Ir52": -2.39}, "dipole_e_Å": 0.01}, {"state": "the arriving gas", "is": "a molecule of MoO₂Cl₂", "lengths_Å": {"Mo65–Cl68": 2.25}, "bonded_neighbours_Å": {"Mo65": "O67 1.68, O66 1.68, Cl69 2.25, Cl68 2.25", "Cl68": "Mo65 2.25"}, "bader_charges_e": {"Mo65": 2.46, "Cl68": -0.48}, "homo_lumo_gap_eV": {"r²SCAN+rVV10": 4.18}}, {"state": "the path's start", "is": "a minimum", "energy_eV": -2.48, "lengths_Å": {"Mo65–Cl68": 2.96, "Cl68–Ir52": 3.46}, "bonded_neighbours_Å": {"Ir52": "9 Ir at 2.66 to 2.75", "Mo65": "O66 1.78, O67 1.78, Cl69 2.26, Cl68 2.96, Ir53 2.47, Ir57 2.79, Ir58 2.82", "Cl68": "Ir56 2.34, Mo65 2.96"}, "bader_charges_e": {"Ir52": -0.03, "Mo65": 2.07, "Cl68": -0.45, "sum over the atoms from the gas": -0.57}, "work_function_eV": 5.87, "dipole_e_Å": -0.12, "other_bonds_since_the_reactants": "Ir53–Mo65, Ir56–Cl68, Ir57–Mo65, Ir57–O67, Ir58–Mo65 and Ir58–O66 formed"}, {"state": "the saddle", "is": "a saddle", "energy_eV": -2.44, "lengths_Å": {"Mo65–Cl68": 3.59, "Cl68–Ir52": 3.4}, "imaginary_wavenumber_per_cm": 62, "bonded_neighbours_Å": {"Ir52": "9 Ir at 2.65 to 2.77", "Mo65": "O67 1.77, O66 1.77, Cl69 2.25, Ir53 2.46, Ir58 2.78, Ir57 2.80", "Cl68": "Ir56 2.34"}, "bader_charges_e": {"Ir52": -0.03, "Mo65": 2.06, "Cl68": -0.42, "sum over the atoms from the gas": -0.56}, "work_function_eV": 5.74, "dipole_e_Å": -0.06, "other_bonds_since_the_reactants": "Ir53–Mo65, Ir56–Cl68, Ir57–Mo65, Ir57–O67, Ir58–Mo65 and Ir58–O66 formed"}, {"state": "the path's end", "is": "a minimum", "energy_eV": -2.65, "lengths_Å": {"Mo65–Cl68": 3.99, "Cl68–Ir52": 2.53}, "bonded_neighbours_Å": {"Ir52": "Cl68 2.53, 9 Ir at 2.64 to 2.80", "Mo65": "O67 1.77, O66 1.77, Cl69 2.26, Ir53 2.46, Ir58 2.76, Ir57 2.78", "Cl68": "Ir51 2.46, Ir56 2.50, Ir52 2.53"}, "bader_charges_e": {"Ir52": 0.04, "Mo65": 2.04, "Cl68": -0.36, "sum over the atoms from the gas": -0.55}, "work_function_eV": 5.5, "dipole_e_Å": 0.08, "other_bonds_since_the_reactants": "Ir51–Cl68, Ir53–Mo65, Ir56–Cl68, Ir57–Mo65, Ir57–O67, Ir58–Mo65 and Ir58–O66 formed"}]}, "structures": {"about": "Positions in Å of the reacting groups and the atoms that hold them, with the vacuum along +z. The slab is periodic in its plane, so two bonded atoms may be printed a cell apart. The minima and saddles are r²SCAN+rVV10's.", "the path's start": "Ir51 2.70 1.54 12.55; Ir52 1.33 3.92 12.56; Ir53 2.65 6.26 12.64; Ir56 4.06 3.87 12.63; Ir57 5.51 6.24 12.64; Ir58 4.07 8.67 12.65; Mo65 3.79 6.83 14.76; O66 3.91 8.60 14.72; O67 5.50 6.34 14.70; Cl68 3.82 3.87 14.96; Cl69 2.48 6.54 16.58", "the saddle": "Ir51 2.71 1.53 12.56; Ir52 1.32 3.93 12.56; Ir53 2.65 6.25 12.65; Ir56 4.06 3.86 12.60; Ir57 5.49 6.24 12.65; Ir58 4.07 8.68 12.65; Mo65 3.76 6.89 14.75; O66 3.98 8.65 14.74; O67 5.39 6.21 14.74; Cl68 3.75 3.30 14.85; Cl69 2.43 6.34 16.48", "the path's end": "Ir51 2.72 1.51 12.59; Ir52 1.32 3.94 12.59; Ir53 2.66 6.27 12.64; Ir56 4.10 3.89 12.58; Ir57 5.50 6.24 12.66; Ir58 4.07 8.69 12.65; Mo65 3.78 6.91 14.74; O66 3.99 8.67 14.75; O67 5.39 6.19 14.76; Cl68 2.73 3.06 14.50; Cl69 2.46 6.21 16.43"}, "notes_on_the_results": {"doubts": ["At the path's start Mo65–Cl68 parted already. No saddle was located for that, and one may lie higher."]}, "run_times": ["search for the step's paths with the learned potential PET-MAD and D3(BJ) (69 atoms): 1,944 s on 16 vCPUs (Intel Xeon).", "first guesses at the step's saddles with the learned potential PET-MAD and D3(BJ) (69 atoms): 190 s on 16 vCPUs (Intel Xeon).", "searches for saddles and their ends with a learned potential, and not DFT, 3 runs (69 atoms): 30 to 83 s each on one shared H100.", "turning groups about their bonds, with no energies: 2 s on 4 vCPUs (AMD EPYC).", "relaxations with a learned potential, and not DFT, 2 runs (69 atoms): 40 to 46 s each on one shared H100.", "checks of the proposed structures with the learned potential PET-MAD and D3(BJ), 2 runs (69 atoms): 16 to 61 s each on 8 vCPUs (AMD EPYC, Intel Xeon).", "r²SCAN+rVV10 relaxation in our DFT code, with the learned potential PET-MAD choosing the steps, 9 runs (64 to 69 atoms): 152 to 528 s each on 16 vCPUs (AMD EPYC, Intel Xeon).", "r²SCAN+rVV10 single point in our DFT code, with a search for lower electronic states, 12 runs (64 to 69 atoms): 883 to 1,772 s each on 16 vCPUs (AMD EPYC, Intel Xeon).", "r²SCAN+rVV10 relaxation of a molecule in our DFT code, with the learned potential PET-MAD choosing the steps (5 atoms): 41 s on 8 vCPUs (AMD EPYC).", "r²SCAN+rVV10 single point of a molecule in our DFT code, with a search for lower electronic states (5 atoms): 53 s on 8 vCPUs (AMD EPYC).", "r²SCAN+rVV10 search for saddles and their ends in our DFT code, with the learned potential PET-MAD choosing the steps (69 atoms): 13,434 s on 16 vCPUs (AMD EPYC).", "search for the lowest product with the learned potential PET-MAD and D3(BJ) (69 atoms): 324 s on 16 vCPUs (Intel Xeon).", "rev-vdW-DF2 single point in our DFT code, with a search for lower electronic states, 2 runs (64 to 69 atoms): 443 to 603 s each on 16 vCPUs (AMD EPYC).", "RPBE single point in our DFT code, with a search for lower electronic states, 2 runs (64 to 69 atoms): 446 to 548 s each on 16 vCPUs (AMD EPYC).", "rev-vdW-DF2 single point of a molecule in our DFT code, with a search for lower electronic states (5 atoms): 41 s on 8 vCPUs (AMD EPYC).", "RPBE single point of a molecule in our DFT code, with a search for lower electronic states (5 atoms): 28 s on 8 vCPUs (Intel Xeon).", "rev-vdW-DF2 single points on 3 structures in our DFT code, with a search for lower electronic states (69 atoms): 1,800 s on 16 vCPUs (AMD EPYC).", "RPBE single points on 3 structures in our DFT code, with a search for lower electronic states (69 atoms): 1,788 s on 16 vCPUs (AMD EPYC).", "r²SCAN+rVV10 force constants by finite differences in our DFT code, 4 runs (64 to 69 atoms): 256 to 2,361 s each on 16 vCPUs (AMD EPYC).", "r²SCAN+rVV10 force constants by finite differences in our DFT code (5 atoms): 206 s on 8 vCPUs (Intel Xeon)."]}